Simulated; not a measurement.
{"formula": "ErCo(CN)6", "space_group": "P6_3/mmc", "property": "band gap", "method": {"name": "HSE06, without phonons or spin–orbit coupling", "program": "our DFT code", "known_error": "In our tests on eight compounds of Cr, Fe, Co or Ni without moments, HSE06's gap was always wider than the measured one, by 0.5 to 2.3 eV, about as much as it lay above plain r²SCAN's."}, "notes": ["If this gap lies between the filled and the empty d levels of Co, HSE06 may overstate it, since in pyrite it sets such levels over 1 eV farther apart than GW does (Zhang and Jiang, 2021, Front. Chem. 9, 747972).", "Real 4f levels can lie within the gap, and absorb light below it.", "The remaining notes are on the crystal's structure and ground state.", "Er is calculated as trivalent, with its 4f electrons held in the core, so their moment and levels are left out. Its PAW file is pslibrary's, regenerated with an added f projector that was set by agreement with VASP.", "r²SCAN puts the magnetic metals Cr, Fe and Co too low in energy beside many of their compounds, so this crystal's energy above the hull may be too high."], "values": {"band_gap_eV": 6.14, "gap_type": "indirect", "valence_top_at": "M", "conduction_bottom_at": "Γ", "least_direct_gap_eV": 6.3, "least_direct_gap_at": "Γ"}, "structure": {"cell": {"a": 7.368, "c": 12.926}, "sites": [["Er", "2c", "1/3", "2/3", 0.25], ["Co", "2a", 0, 0, 0], ["C", "12k", 0.119, 0.238, 0.0838], ["N", "12k", 0.1921, 0.3842, 0.1369]], "relaxed_in": "r²SCAN", "starting_structure": "a measured one from the Crystallography Open Database"}, "ground_state": {"method": "r²SCAN", "program": "our DFT code", "energy_above_hull_meV_per_atom": 234, "band_gap_eV": 4.77, "magnetic_order_without_4f_moments": "none"}, "run_times": {"this_property": ["Our DFT code, HSE06 single point with band energies (28 atoms, 18 k-points, bands at 2 k-points): 94 s on 16 vCPUs (AMD EPYC)."]}}